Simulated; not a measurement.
{"formula": "VNi14Sb", "space_group": "P4/mmm", "property": "relaxed structure and formation energy", "method": {"name": "r²SCAN", "program": "dft", "known_error": "On magnetic metals in our tests, it missed measured formation enthalpies by 0.08 eV per atom and volumes by 2% on average. Its competing phases and elements may have used any of our builds. Put on one zero, their energies agreed within 0.13 meV per atom in nine of ten, but about one magnetic run in fifty ended in another state."}, "notes": ["A learned potential took the relaxation's first steps, and DFT finished it. No distortion of lower symmetry was looked for, except any that an order of spins or orbitals brings, so the crystal may be unstable against one.", "The values with spin–orbit coupling rest on a further run, with no atom moved and the spins started along c. All the others leave it out.", "The hull is built from a list of measured and predicted phases of these elements, in the same method. Most of those were relaxed by a learned potential and then loosely by DFT, which in a few left the potential's cell as it was.", "In our tests the cohesive energies of 22 transition metals missed by 0.4 eV per atom on average, and a compound carries its elements' errors in proportion.", "The states at the Fermi level are averaged over about 0.1 eV.", "A label such as Ni1 counts that element's sites, in the structure's order.", "The formation energy is relative to bcc V, ferromagnetic fcc Ni and rhombohedral Sb.", "Our list of phases has no other structure of this formula, so none was compared.", "r²SCAN can give a metal moments that are too large, or that the real one lacks, and can choose the wrong order."], "values": {"formation_energy_eV_per_atom": -0.034, "energy_above_hull_meV_per_atom": 54, "cohesive_energy_eV_per_atom": 4.56, "band_gap_eV": 0.0, "states_at_fermi_level_per_eV_per_atom": 1.19, "unenhanced_sommerfeld_coefficient_mJ_per_K2_per_mol_of_atoms": 2.8, "density_g_per_cm3": 9.26, "volume_Å3_per_atom": 11.15, "magnetic_order": "ferrimagnetic", "kind_of_order_is_decided_in_this_method": true, "net_moment_μB_per_formula_unit": 5.79, "formation_energy_with_spin_orbit_eV_per_atom": -0.033, "band_gap_with_spin_orbit_eV": 0.0, "states_at_fermi_level_with_spin_orbit_per_eV_per_atom": 1.19, "dimensions_of_bonding": 3, "is_polar": false, "nearest_neighbours_Å": {"Ni–Ni": 2.43, "Ni–Sb": 2.52, "V–Ni": 2.52}, "neighbours": {"V": "12 Ni at 2.52 Å [cuboctahedron]", "Ni1 and Ni3": "12 Ni at 2.43 to 2.52 Å [cuboctahedron]", "Ni2": "12 Ni (8 at 2.49 and 4 at 2.52 Å) [cuboctahedron]", "Ni4": "2 V at 2.52 Å, 2 Sb at 2.52 Å and 8 Ni at 2.55 Å [cuboctahedron]", "Ni5": "10 Ni at 2.43 to 2.57 Å, 1 V at 2.52 Å and 1 Sb at 2.57 Å [cuboctahedron]", "Sb": "12 Ni (4 at 2.52 and 8 at 2.57 Å) [cuboctahedron]"}, "shortest_distances_of_other_pairs_Å": {"V–Sb": 3.56}, "lowest_mixture_of_other_formulas": [{"formula": "Ni", "share_of_atoms": 0.625}, {"formula": "VNi3", "space_group": "I4/mmm", "share_of_atoms": 0.25, "formation_energy_eV_per_atom": -0.223, "structure_is_from": "the Materials Project"}, {"formula": "NiSb", "space_group": "P6_3/mmc", "share_of_atoms": 0.125, "formation_energy_eV_per_atom": -0.255, "structure_is_from": "the Materials Project"}], "energy_above_that_mixture_meV_per_atom": 54}, "structure": {"cell": {"a": 5.033, "c": 7.042}, "sites": [["V", "1a", 0, 0, 0], ["Ni", "1b", 0, 0, 0.5], ["Ni", "1d", 0.5, 0.5, 0.5], ["Ni", "2e", 0, 0.5, 0.5], ["Ni", "2f", 0, 0.5, 0], ["Ni", "8r", 0.2446, 0.2446, 0.2586], ["Sb", "1c", 0.5, 0.5, 0]], "relaxed_in": "r²SCAN", "before_relaxation": {"source": "a calculated one from the Alexandria database", "space_group": "P4/mmm", "cell": {"a": 5.1, "c": 7.051}, "sites": [["V", "1a", 0, 0, 0], ["Ni", "1b", 0, 0, 0.5], ["Ni", "1d", 0.5, 0.5, 0.5], ["Ni", "2e", 0, 0.5, 0.5], ["Ni", "2f", 0, 0.5, 0], ["Ni", "8r", 0.2442, 0.2442, 0.2562], ["Sb", "1c", 0.5, 0.5, 0]]}}, "run_times": {"relaxation_and_ground_state": ["The learned potential PET-OMat, first guess at the structure, which DFT may not use (16 atoms): 6 s on 4 vCPUs (AMD EPYC).", "r²SCAN single point, with its SCF unconverged (16 atoms, 64 k-points, spin-polarised): 4.0 min on 4 vCPUs (Intel Xeon).", "r²SCAN single point (16 atoms, 64 k-points, spin-polarised): 3.1 min on 16 vCPUs (Intel Xeon).", "r²SCAN relaxation, 2 runs (16 atoms, 216 k-points, spin-polarised): 14 s (2 steps) and 28 s (5 steps) on 16 vCPUs.", "r²SCAN single point, 28 runs (16 atoms, 256 k-points, light settings): from 22 s to 2.6 min (spin-polarised) on 4 vCPUs (Intel Xeon), summing to 38 min.", "r²SCAN single point, 49 runs (16 atoms, spin-polarised): from 12 s to 2.3 min (both of those: 256 k-points, light settings) on 16 vCPUs, summing to 49 min.", "r²SCAN single point with band energies (16 atoms, 1,210 k-points, bands at 138 k-points, spin-polarised): 78 s on 16 vCPUs (Intel Xeon).", "r²SCAN single point with density of states (16 atoms, 108 k-points, 864-point k-mesh for the density of states, spin-polarised): 22 s on 16 vCPUs (Intel Xeon).", "r²SCAN+SOC single point with density of states (16 atoms, 108 k-points, 864-point k-mesh for the density of states): 95 s on 16 vCPUs (Intel Xeon).", "Together these used 18 vCPU-hours."]}}